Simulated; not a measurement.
{"series": "Binding of C₂H₃N₃, to give Hg(II) with n × 1,2,4-triazole, at a net charge of +2", "what_changes": "the number of ligands, n", "about": "These values are gathered from the members' own records, and the series may have further members that aren't given here. A pair of members is compared in the methods that have both. The methods disagree on it if two put it in opposite orders, each by more than any stated margin, and it's otherwise too close to tell if one is within that margin. Signs are counted likewise. A percentage is null where the mean size is within the margin. Agreement between methods doesn't show that they're right.", "quantities": [{"quantity": "log₁₀ K of binding, with 12 outer waters", "methods_and_checks": ["Single points in def2-TZVPD and SMD water, with any CCSD(T) in a local approximation (DLPNO) and near its basis limit, on B3LYP-D4's structures and vibrations of the lowest forms that a learned potential proposed, at 25 °C. Any CCSD(T) has ωB97M-V's outer waters. All methods share their arrangements, which scatter by about 6 kJ/mol a solute, so small differences between members may be chance. Against 553 binding constants that were measured, or follow from measured constants, ωB97M-V's values with 12 outer waters were 2.5 powers of ten off on average (50% of their mean size), with a mean error of +1.8. The other methods' average misses were: PBE0-D3(BJ) 3.3, r²SCAN-D4 2.9, CCSD(T) 2.5 (on 131). Between like-charged cases that differ only in the ion or the ligand, the 2741 changes were off by 67% of their measured mean size, and 92% of the 1754 of a power of ten or more had the right sign. Within one oxidation state, the 2708 changes were off by 67% of their measured mean size, and 92% of the 1736 of a power of ten or more had the right sign. The check of ωB97M-V, whose marks were 2 powers of ten, 50% and 85%, was missed."], "members": [{"member": "n = 1", "note": "[Hg(H₂O)₆]²⁺ + C₂H₃N₃ ⇌ [Hg(C₂H₃N₃)(H₂O)₅]²⁺ + H₂O.", "ωB97M-V": 4.5, "PBE0-D3(BJ)": 5.4, "r²SCAN-D4": 4.6, "CCSD(T)": 5.7}, {"member": "n = 2", "note": "[Hg(C₂H₃N₃)(H₂O)₅]²⁺ + C₂H₃N₃ ⇌ [Hg(C₂H₃N₃)₂(H₂O)₃]²⁺ + 2 H₂O. Its record lists a doubt.", "ωB97M-V": 6.2, "PBE0-D3(BJ)": 5.6, "r²SCAN-D4": 5.2, "CCSD(T)": 9.1}], "agreement": {"margin": 0.5, "all methods": {"on_each_member's_sign": {"agree": 2, "disagree": 0}, "on_each_pair's_order": {"agree": 0, "disagree": 0, "too_close_to_tell": 1}}, "PBE0-D3(BJ) against ωB97M-V": {"on_each_member's_sign": {"agree": 2, "disagree": 0}, "on_each_pair's_order": {"agree": 0, "disagree": 0, "too_close_to_tell": 1}, "mean_difference": 0.15, "mean_absolute_difference_as_percent_of_the_mean_size": 14.0, "mean_absolute_difference_in_changes_between_members_as_percent_of_their_mean_size": 88.2}, "r²SCAN-D4 against ωB97M-V": {"on_each_member's_sign": {"agree": 2, "disagree": 0}, "on_each_pair's_order": {"agree": 1, "disagree": 0}, "mean_difference": -0.45, "mean_absolute_difference_as_percent_of_the_mean_size": 10.3, "mean_absolute_difference_in_changes_between_members_as_percent_of_their_mean_size": 64.7}, "CCSD(T) against ωB97M-V": {"on_each_member's_sign": {"agree": 2, "disagree": 0}, "on_each_pair's_order": {"agree": 1, "disagree": 0}, "mean_difference": 2.05, "mean_absolute_difference_as_percent_of_the_mean_size": 38.3, "mean_absolute_difference_in_changes_between_members_as_percent_of_their_mean_size": 100.0}}}, {"quantity": "log₁₀ K of binding, with no outer waters", "methods_and_checks": ["Single points in def2-TZVPD and SMD water, with any CCSD(T) in a local approximation (DLPNO) and near its basis limit, on B3LYP-D4's structures and vibrations of the lowest forms that a learned potential proposed, at 25 °C. Each species' form was chosen by ωB97M-V, allowing for outer waters, and so needn't be its lowest without them, or in another method. Against 553 binding constants that were measured, or follow from measured constants, ωB97M-V's values with no outer waters were 9.3 powers of ten off on average (185% of their mean size), with a mean error of +9.3. The other methods' average misses were: PBE0-D3(BJ) 10.0, r²SCAN-D4 10.1, LC-ωPBE-D3(BJ) 10.4, CCSD(T) 9.1 (on 188). Between like-charged cases that differ only in the ion or the ligand, the 2741 changes were off by 121% of their measured mean size, and 93% of the 1754 of a power of ten or more had the right sign. Within one oxidation state, the 2708 changes were off by 120% of their measured mean size, and 93% of the 1736 of a power of ten or more had the right sign. The check of ωB97M-V, whose marks were 2 powers of ten, 50% and 85%, was missed."], "members": [{"member": "n = 1", "note": "[Hg(H₂O)₆]²⁺ + C₂H₃N₃ ⇌ [Hg(C₂H₃N₃)(H₂O)₅]²⁺ + H₂O.", "ωB97M-V": 3.1, "PBE0-D3(BJ)": 4.0, "r²SCAN-D4": 3.1, "LC-ωPBE-D3(BJ)": 4.5, "CCSD(T)": 4.3}, {"member": "n = 2", "note": "[Hg(C₂H₃N₃)(H₂O)₅]²⁺ + C₂H₃N₃ ⇌ [Hg(C₂H₃N₃)₂(H₂O)₃]²⁺ + 2 H₂O. Its record lists a doubt.", "ωB97M-V": 5.9, "PBE0-D3(BJ)": 7.7, "r²SCAN-D4": 5.7, "LC-ωPBE-D3(BJ)": 8.6, "CCSD(T)": 8.7}], "agreement": {"margin": 0.5, "all methods": {"on_each_member's_sign": {"agree": 2, "disagree": 0}, "on_each_pair's_order": {"agree": 1, "disagree": 0}}, "PBE0-D3(BJ) against ωB97M-V": {"on_each_member's_sign": {"agree": 2, "disagree": 0}, "on_each_pair's_order": {"agree": 1, "disagree": 0}, "mean_difference": 1.35, "mean_absolute_difference_as_percent_of_the_mean_size": 30.0, "mean_absolute_difference_in_changes_between_members_as_percent_of_their_mean_size": 32.1}, "r²SCAN-D4 against ωB97M-V": {"on_each_member's_sign": {"agree": 2, "disagree": 0}, "on_each_pair's_order": {"agree": 1, "disagree": 0}, "mean_difference": -0.1, "mean_absolute_difference_as_percent_of_the_mean_size": 2.2, "mean_absolute_difference_in_changes_between_members_as_percent_of_their_mean_size": 7.1}, "LC-ωPBE-D3(BJ) against ωB97M-V": {"on_each_member's_sign": {"agree": 2, "disagree": 0}, "on_each_pair's_order": {"agree": 1, "disagree": 0}, "mean_difference": 2.05, "mean_absolute_difference_as_percent_of_the_mean_size": 45.6, "mean_absolute_difference_in_changes_between_members_as_percent_of_their_mean_size": 46.4}, "CCSD(T) against ωB97M-V": {"on_each_member's_sign": {"agree": 2, "disagree": 0}, "on_each_pair's_order": {"agree": 1, "disagree": 0}, "mean_difference": 2.0, "mean_absolute_difference_as_percent_of_the_mean_size": 44.4, "mean_absolute_difference_in_changes_between_members_as_percent_of_their_mean_size": 57.1}}}, {"quantity": "the product's shortest bond from the centre to that ligand, in Å", "methods_and_checks": ["B3LYP-D4 in C-PCM water, with no outer waters. Each species' form was chosen by ωB97M-V, allowing for outer waters, and so needn't be its lowest without them, or in another method."], "members": [{"member": "n = 1", "note": "In [Hg(C₂H₃N₃)(H₂O)₅]²⁺.", "B3LYP-D4": 2.183}, {"member": "n = 2", "note": "In [Hg(C₂H₃N₃)₂(H₂O)₃]²⁺.", "B3LYP-D4": 2.091}]}]}